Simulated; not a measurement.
{"material": "amorphous Hf₃₁Si₂₅Al₂₂Y₂₂ oxide", "family": "amorphous high-κ oxides", "design": {"base": "Al", "second": "Hf", "second_percent": 31, "third": "Si", "third_percent": 25, "fourth": "Y", "fourth_percent": 22, "nitrogen": 0}, "nominal_atomic_percent": {"Al": 7.91, "Hf": 11.15, "O": 64.03, "Si": 8.99, "Y": 7.91}, "method": "One cell of this glass, which learned potentials quenched from the melt and DFT then relaxed. One cell's values scatter about the glass's. Springs kept the hot anions from pairing. So fast a quench leaves more disorder than a real glass has, and the composition may really crystallise or unmix. VASP then calculated the cells in r²SCAN+rVV10 at one k-point, without spin. A learned potential proposes how the ions follow a strain or a field, and directions in which it slides are pinned. That can leave one cell's modulus a fifth too high. The moduli are Voigt's averages, an upper bound. Neighbours are counted within 1.32 times the cation's usual distance to its three nearest anions, and their means are over the cations. The mean bond length averages each kind of bond's median. The formation energy is from the elements' crystals and molecules, with no correction. The electrons' responses are plain r²SCAN's. The spectrum is of independent electrons on a finer mesh, with the empty bands raised by HSE06's shift. Tauc's line is fitted where α is 30,000 to 200,000 per cm, and no gap is given where it ends well below the cells' lowest transitions. The index is at 633 nm, from ε∞ in a finite field, with that spectrum's dispersion.", "check_against_measurements": {"summary": "Against measurements on dense films and bulk glasses of oxides and oxynitrides, this method's mean error, and its root-mean-square error in a change, were: density 1% low and 5% (45 cases); Young's modulus 18% low and 21% (29 cases); index 1% high and 3% (34 cases); dielectric constant κ 3% low and 37% (76 cases); Tauc gap 13% low and 23% (31 cases, and 1 with no value). Over amorphous materials of all sorts, they were 1% high and 2% for 50 bond lengths, and 1% high and 13% for 53 coordination numbers. No formation energy or thermal conductivity was compared.", "properties": {"density": {"bar": "met", "least_change_taken_as_resolved": "12%"}, "Young's modulus": {"bar": "missed, with an error in a change of 21% (23% among films), against a bar of 11% and 64% for predicting no change", "least_change_taken_as_resolved": "26%"}, "refractive index": {"bar": "missed, with an error in a change of 4.1% among films, against a bar of 3.5% and 19% for predicting no change", "least_change_taken_as_resolved": "7%"}, "dielectric constant κ": {"bar": "missed, with an error in a change of 37% (45% among films), against a bar of 15% and 90% for predicting no change", "least_change_taken_as_resolved": "57%"}, "Tauc gap": {"bar": "missed, with an error in a change of 23%, against a bar of 9% and 39% for predicting no change", "least_change_taken_as_resolved": "26%"}, "mean bond length": {"bar": "missed, with an error in a change of 2.7% among films, against a bar of 2% and 22% for predicting no change", "least_change_taken_as_resolved": "4%"}, "mean coordination number": {"bar": "missed, with an error in a change of 13% (15% among films), against a bar of 10% and 69% for predicting no change", "least_change_taken_as_resolved": "17%"}}}, "atoms_in_the_cell": {"Al": 8, "Hf": 11, "O": 64, "Si": 9, "Y": 8}, "density_g_per_cm3": 5.685, "youngs_modulus_gpa": 103.74, "mean_coordination": 5.528, "mean_bond_length_angstrom": 2.015, "formation_energy_ev_per_atom": -3.465, "static_dielectric_constant": 12.988, "refractive_index": 1.865, "tauc_gap_ev": 5.862, "bulk_modulus_gpa": 85.72, "shear_modulus_gpa": 39.952, "electronic_dielectric_constant": 3.403, "hse06_gap_between_levels_at_gamma_ev": 5.492, "failures": [], "structure_from_the_learned_potential": {"cubic_cell_side_angstrom": 10.683, "positions_angstrom": {"Al": [[4.599, 4.682, 7.504], [9.829, 2.273, 6.997], [8.763, 9.862, 6.804], [7.712, 8.715, 4.193], [5.927, 4.662, 10.069], [1.325, 2.918, 9.152], [4.631, 6.647, 0.599], [9.66, 4.551, 1.121]], "Hf": [[5.109, 3.078, 2.202], [3.555, 4.716, 4.582], [6.849, 6.048, 2.675], [3.856, 1.865, 10.205], [6.926, 0.798, 3.734], [4.919, 9.598, 1.709], [7.059, 7.732, 8.926], [5.458, 10.117, 6.855], [10.285, 8.09, 9.184], [8.1, 9.255, 1.376], [1.699, 3.093, 2.123]], "O": [[3.749, 0.214, 6.307], [5.082, 0.837, 2.675], [7.455, 4.648, 9.289], [8.878, 8.586, 5.546], [9.668, 3.7, 10.268], [8.219, 7.692, 2.748], [2.698, 1.985, 8.59], [8.293, 0.454, 0.71], [4.642, 5.809, 5.954], [6.552, 9.56, 2.895], [1.285, 1.279, 2.746], [1.497, 7.584, 2.164], [5.709, 2.141, 0.232], [3.432, 0.216, 0.702], [10.391, 9.36, 7.589], [9.307, 0.761, 6.355], [6.002, 1.431, 7.371], [5.258, 4.67, 3.522], [7.953, 4.718, 4.032], [8.474, 2.134, 4.4], [4.068, 3.356, 6.307], [9.732, 3.271, 2.403], [8.222, 5.387, 1.421], [1.836, 5.084, 6.223], [5.704, 1.98, 4.859], [3.053, 5.946, 0.781], [2.449, 9.414, 9.002], [8.78, 10.265, 3.29], [3.38, 2.879, 3.489], [3.411, 3.147, 1.037], [7.447, 9.674, 8.044], [4.799, 8.533, 5.714], [5.077, 8.565, 8.336], [0.906, 7.287, 10.518], [8.36, 1.995, 9.027], [3.22, 6.545, 3.824], [6.68, 7.087, 4.623], [1.438, 4.353, 3.885], [10.671, 9.88, 10.399], [5.584, 4.866, 1.103], [9.155, 3.841, 7.526], [6.915, 10.17, 5.354], [6.55, 6.885, 7.11], [3.414, 5.841, 8.156], [0.099, 2.975, 5.648], [8.575, 8.134, 10.381], [0.205, 1.793, 8.341], [5.435, 7.432, 1.951], [1.204, 2.383, 0.174], [0.669, 5.055, 1.34], [4.79, 3.799, 9.067], [5.755, 6.483, 9.9], [6.374, 3.994, 6.754], [7.113, 2.654, 2.467], [3.257, 9.238, 2.945], [6.373, 9.453, 0.235], [1.169, 4.552, 8.752], [3.935, 8.424, 0.099], [8.869, 7.051, 8.105], [1.35, 0.459, 5.376], [10.141, 5.599, 5.418], [1.492, 8.416, 4.663], [4.668, 0.102, 9.15], [0.97, 6.998, 7.865]], "Si": [[2.444, 7.894, 3.515], [1.881, 5.656, 7.849], [1.55, 6.378, 1.0], [4.024, 9.264, 9.338], [8.341, 3.326, 3.314], [0.6, 4.464, 5.281], [5.543, 7.146, 5.827], [5.591, 2.613, 6.343], [8.6, 3.605, 9.047]], "Y": [[9.996, 1.287, 10.469], [6.79, 0.684, 9.687], [10.318, 0.906, 4.229], [3.163, 0.695, 4.226], [0.081, 7.661, 5.982], [1.784, 0.246, 7.438], [1.827, 9.406, 0.647], [8.033, 5.396, 6.293]]}}, "structure_relaxed_by_dft": {"cubic_cell_side_angstrom": 10.677, "positions_angstrom": {"Al": [[4.599, 4.683, 7.495], [9.827, 2.265, 6.981], [8.73, 9.855, 6.786], [7.719, 8.708, 4.18], [5.912, 4.638, 10.078], [1.298, 2.925, 9.145], [4.622, 6.646, 0.604], [9.662, 4.561, 1.107]], "Hf": [[5.109, 3.058, 2.202], [3.559, 4.705, 4.575], [6.835, 6.034, 2.675], [3.872, 1.897, 10.165], [6.941, 0.794, 3.725], [4.926, 9.592, 1.707], [7.04, 7.726, 8.932], [5.459, 10.11, 6.865], [10.277, 8.088, 9.178], [8.112, 9.228, 1.365], [1.695, 3.088, 2.115]], "O": [[3.755, 0.225, 6.317], [5.105, 0.844, 2.66], [7.426, 4.631, 9.272], [8.862, 8.558, 5.548], [9.674, 3.727, 10.241], [8.217, 7.675, 2.737], [2.681, 2.003, 8.578], [8.259, 0.458, 0.753], [4.635, 5.805, 5.945], [6.56, 9.553, 2.894], [1.275, 1.257, 2.706], [1.517, 7.59, 2.165], [5.726, 2.179, 0.214], [3.463, 0.221, 0.688], [10.363, 9.363, 7.589], [9.297, 0.758, 6.341], [6.006, 1.431, 7.37], [5.267, 4.652, 3.527], [7.957, 4.709, 4.028], [8.489, 2.121, 4.373], [4.064, 3.351, 6.298], [9.737, 3.264, 2.37], [8.204, 5.362, 1.415], [1.843, 5.089, 6.217], [5.709, 1.967, 4.851], [3.05, 5.932, 0.775], [2.427, 9.441, 9.024], [8.795, 10.222, 3.303], [3.374, 2.87, 3.484], [3.409, 3.126, 1.037], [7.43, 9.668, 8.04], [4.794, 8.537, 5.714], [5.061, 8.562, 8.343], [0.892, 7.292, 10.521], [8.356, 1.989, 9.054], [3.241, 6.538, 3.813], [6.671, 7.081, 4.613], [1.438, 4.352, 3.876], [10.622, 9.873, 10.449], [5.568, 4.866, 1.114], [9.13, 3.819, 7.509], [6.93, 10.159, 5.358], [6.539, 6.891, 7.107], [3.424, 5.851, 8.145], [0.108, 2.977, 5.648], [8.561, 8.111, 10.366], [0.19, 1.79, 8.34], [5.432, 7.431, 1.954], [1.193, 2.395, 0.173], [0.674, 5.057, 1.347], [4.763, 3.791, 9.064], [5.741, 6.469, 9.899], [6.36, 4.002, 6.749], [7.115, 2.652, 2.46], [3.27, 9.239, 2.95], [6.377, 9.419, 0.22], [1.169, 4.559, 8.738], [3.925, 8.419, 0.112], [8.866, 7.04, 8.096], [1.363, 0.467, 5.367], [10.135, 5.601, 5.413], [1.506, 8.405, 4.675], [4.669, 0.107, 9.136], [0.977, 7.009, 7.864]], "Si": [[2.462, 7.892, 3.521], [1.887, 5.665, 7.841], [1.552, 6.383, 1.0], [4.007, 9.266, 9.348], [8.351, 3.324, 3.296], [0.604, 4.468, 5.275], [5.534, 7.144, 5.819], [5.59, 2.609, 6.335], [8.586, 3.602, 9.038]], "Y": [[9.972, 1.299, 10.511], [6.791, 0.674, 9.695], [10.328, 0.884, 4.219], [3.182, 0.701, 4.235], [0.078, 7.66, 5.985], [1.776, 0.256, 7.434], [1.82, 9.444, 0.68], [8.033, 5.41, 6.29]]}}, "run_times": ["melt and quench on the learned potential PET-MAD-S 1.6 (with VASP's single points, to correct its pressure), 6 runs (100 to 103 atoms): 5,615 to 7,184 s each on 4 vCPUs (AMD EPYC).", "r²SCAN+rVV10 relaxation in VASP, 6 runs (100 to 103 atoms): 289 to 721 s each on 16 vCPUs (AMD EPYC, Intel Xeon).", "r²SCAN response to a field in VASP, 4 runs (100 atoms): 1,105 to 2,549 s each on 16 vCPUs (AMD EPYC).", "r²SCAN+rVV10 force constants in VASP, 4 runs (100 atoms): 562 to 867 s each on 16 vCPUs (AMD EPYC).", "r²SCAN+rVV10 elastic constants in VASP, 6 runs (100 to 103 atoms): 742 to 1,368 s each on 16 vCPUs (AMD EPYC, Intel Xeon).", "HSE06 levels in VASP, 4 runs (100 atoms): 166 to 385 s each on 16 vCPUs (AMD EPYC).", "r²SCAN optical spectrum in VASP, 4 runs (100 atoms): 705 to 793 s each on 16 vCPUs (AMD EPYC)."]}